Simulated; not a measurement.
{"formula": "K2MgNp3O12", "space_group": "P-1", "property": "orbital make-up of the electronic states", "method": {"name": "r²SCAN+U (U = 1 eV on Np), with Löwdin's projections of the states", "program": "dft", "known_error": "We haven't tested it with a U on an f shell, and without a U another choice of orbitals often changes a share by 10 to 60% of itself, and typically moves a centre by 0.1 eV, or by 0.3 for an early metal's d and 0.7 for a metal's p."}, "notes": ["The DFT code projects the states on free atoms' orbitals, made orthogonal by Löwdin's method, and our own script averages over energy, so counts and shares are approximate.", "A shell's centre is the mean energy of the middle 80% of its filled states, over all its element's atoms, and its marks are the means around their 10% and 90% points. Its count includes its share of the bonds, so a formally empty shell has one too.", "What a shell has below the lowest energy that is counted, as in the 2s bands of N, O and F, is left out, so its count can be short.", "Energies are from the valence-band top, and states are counted down to −12 eV, or −17 for K 3p. A shell may have gaps between its marks, so its centre is a mean and needn't be a level. Weight in a distant band can pull a mark far out, and the centre too.", "The U lowers the filled states of the shell that it acts on and raises the empty ones, so these figures depend on its size.", "In reality the 5f states of Np are much changed by spin–orbit coupling and by correlation, which are left out, so their figures are only a rough guide.", "The shares of the highest filled and the lowest empty state are means over any states that are degenerate with them. Those within 0.3 eV can differ, since a flatter band nearby can outweigh that state.", "The rest of the states lies in shells that aren't named, such as most elements' outer s, or in no orbital, as between the atoms. Most metals' empty p shells aren't projected on, so their neighbours' counts and shares take in part of that weight.", "The d shell of Np is wide enough to take in part of the neighbours' states, so its weight in the filled states can be too high.", "The remaining notes are on the crystal's structure and ground state.", "The ground state's moments on neptunium are the spins alone, without the orbital moments that spin–orbit coupling brings. The real moments on neptunium, and their order, may be quite different, or they may vanish.", "With spin–orbit coupling a gap in r²SCAN+U is usually too narrow, so it needn't be nearer the real one than the gap without.", "r²SCAN+U can choose the wrong magnetic order, or give one to a crystal that really has none.", "With a U, an order of the f orbitals can distort a crystal far more than it really does."], "caution": "The crystal's structure or ground state is in some doubt; see the notes after the results.", "structure": {"cell": {"a": 7.348, "b": 7.424, "c": 7.471, "alpha": 64.45, "beta": 64.71, "gamma": 64.73}, "sites": [["K", "2i", 0.4883, 0.6722, 0.698], ["Mg", "1a", 0, 0, 0], ["Np", "1b", 0, 0, 0.5], ["Np", "1c", 0, 0.5, 0], ["Np", "1d", 0.5, 0, 0], ["O", "2i", 0.0556, 0.0583, 0.6852], ["O", "2i", 0.0705, 0.6832, 0.0499], ["O", "2i", 0.0719, 0.6639, 0.7005], ["O", "2i", 0.3019, 0.9357, 0.3467], ["O", "2i", 0.3137, 0.9486, 0.9308], ["O", "2i", 0.3345, 0.3135, 0.9439]], "relaxed_in": "r²SCAN+U (U = 1 eV on Np)", "starting_structure": "a calculated one from the Alexandria database"}, "values": {"filled_shells": {"K 3p": {"electrons_per_atom": 6.0, "centre_eV": -12.41, "lower_mark_eV": -12.5, "upper_mark_eV": -12.3}, "Np 6d": {"electrons_per_atom": 1.7, "centre_eV": -3.45, "lower_mark_eV": -4.4, "upper_mark_eV": -2.2}, "Np 5f": {"electrons_per_atom": 3.5, "centre_eV": -1.96, "lower_mark_eV": -3.4, "upper_mark_eV": -0.2}, "O 2p": {"electrons_per_atom": 4.5, "centre_eV": -2.38, "lower_mark_eV": -4.1, "upper_mark_eV": -0.6}}, "shares_within_0.3_eV_of_the_valence_band_top_percent": {"O 2p": 50, "Np 5f": 44, "the rest": 6}, "shares_within_0.3_eV_of_the_conduction_band_bottom_percent": {"Np 5f": 98, "O 2p": 1}, "shares_of_the_highest_filled_state_percent": {"O 2p": 68, "Np 5f": 22, "the rest": 10}, "shares_of_the_lowest_empty_state_percent": {"Np 5f": 99}, "other_spins_edge_below_the_valence_band_top_eV": 0.04, "other_spins_edge_above_the_conduction_band_bottom_eV": 0.01, "top_and_bottom_have_opposite_spins": false}, "ground_state": {"method": "r²SCAN+U", "program": "dft", "energy_above_hull_meV_per_atom": 89, "magnetic_order": "ferromagnetic", "kind_of_order_is_decided_in_this_method": false}, "notes_on_the_results": {"notes": ["The highest energy at which K 3p holds most of the states is −12.29 eV, and the next band begins 7.15 eV above that.", "The remaining notes are on the crystal's structure and ground state.", "The crystal's relaxation moved far from the starting structure.", "The crystal's relaxation began in space group R-3m with 18 atoms in the primitive cell, and didn't keep that symmetry.", "The magnetic order is undecided, since the lowest states are too close to rank with confidence. The spins lie 7.3 Å or more apart and hardly couple, so they would be paramagnetic at all but the lowest temperatures.", "The electrons with a U may settle in several states, and this is the lowest that a search found in this cell."]}, "run_times": {"this_property": ["r²SCAN+U single point with density of states (18 atoms, 4×4×4 k-mesh, 9×9×9 k-mesh for the density of states, spin-polarised): 4.2 min on 16 vCPUs (Intel Xeon)."]}}